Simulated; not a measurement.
{"subject": "A step of wet etching: the Si–N bond of Si(OH)₃–NHSiH₃, attacked in water by acetic acid, with 3 further water molecules", "context": "The cluster is a free molecule that stands for one site of silicon nitride, with no lattice to hold it. The etchant is met in etchants and developers with acetic acid. Clusters and etchants are crossed systematically, so this needn't be a workable etch, and one step's rate isn't a film's etch rate.", "cluster_smiles": "O[Si:1](O)(O)[NH:2][SiH3]", "etchant_smiles": "[OH:3]C(C)=O", "numbered_atoms": "1 is the centre, 2 leaves it, and 3 or an atom like it attacks. Protons on N, O, S and halogens are free to move, so the names are of the starting forms.", "total_charge": 0, "method": {"search": "A learned potential (OrbMol-v2), with a correction for the solvent that we fitted to DFT, searched at random for the complexes, intermediates and saddles, with protons passing directly or by way of the other molecules. It kept only paths on which the named etchant breaks the named bond, though a water may bind the centre too, and which leave the cluster's other bonds whole. So an attack by another of the molecules, on another bond or on a capping group may be faster. Most of that search ran on a quicker network that we taught to copy the potential, which then refined the lowest. All structures are closed shells, so no path by way of radicals, or of the solid's own electrons and holes, was searched.", "structures_and_vibrations": "B3LYP-D4 in PySCF, in a C-PCM continuum of water with SMD's radii (but at least 2 Å for metals), then converged the lowest candidates, followed each saddle downhill to both its ends by relaxations in short steps, and gave the vibrations, by differences of its forces. Its basis is def2-SVP on H to F, and def2-TZVP on heavier atoms without the main groups' f functions, with diffuse functions on N, chalcogens and halogens. Every structure, vibration and energy here is from DFT or beyond. ", "energies": "Final energies are single points by PySCF, in the def2-TZVPD basis with density fitting, in SMD's continuum of water at 25 °C, with SMD18's radii for Br and I and at least 2 Å for each metal. Elements past Kr have def2's scalar-relativistic core potentials, and there is no other relativity, no spin–orbit coupling and no counterpoise correction. The second continuum is C-PCM, with 1.2 times the van der Waals radii (1.32 Å for H, and at least 2.4 Å for metals) and no surface tensions. The values in a vacuum are on the same structures. There most ions with two or more negative charges don't bind their last electrons, which only the basis holds in. CCSD(T) is a composite estimate of its basis limit in a vacuum, with ωB97M-V's solvation energy added: Hartree–Fock in quadruple zeta, MP2's correlation extrapolated from triple and quadruple zeta (both by PySCF), and Psi4's DLPNO-CCSD(T) less its local MP2 in triple zeta, with its normal cut-offs, but for a tight one on pairs and looser ones on triples. The bases are jun-cc-pV(n+d)Z for H, B to F and Al to Cl, cc-pwCVnZ for the d block, and aug-cc-pwCVnZ less its highest diffuse shell for the heavier p block, with core potentials from Cu on. The d block's outer cores and the heavier p block's d shells are correlated, and other cores are frozen. On 14 small reactions of ours, the local approximation was 0.014 eV (0.6% of their mean size) from canonical CCSD(T) on average, and at most 0.04 eV (3%), and bound every complex a little too weakly.", "charges_and_bond_orders": "Charges, Wiberg's bond orders (both in intrinsic atomic orbitals) and frontier levels are ωB97M-V's in SMD. Atoms are numbered by their lines in that point's own structure, and angles are in degrees.", "free_energies": "A free energy adds to each method's energy the zero-point and thermal terms of a rigid rotor and harmonic oscillator, with Grimme's free-rotor entropy for soft modes, at 1 mol/L. Each state is the lowest arrangement that was found for it, with no symmetry number or entropy of conformers, so values are for one bond. Changes of conformer and of hydrogen bonds, the moves of protons away from an intermediate's centre or within the reactants' and products' complexes, and a metal's uptake of water are all taken to be fast.", "barriers_and_rates": "The barrier is the largest rise in free energy along the path, from the separate reactants, their complex, or any intermediate that is reached before that rise's top. B3LYP-D4, with estimated thermal terms, judges which minima off the path are so reached. But where such a minimum seemed deep enough to raise the barrier, and its way in lay within about 30 kJ/mol of that top, ωB97M-V at 25 °C settles it for all methods. Every method's barrier is along the path that is lowest by ωB97M-V, which needn't be its own lowest. Rates are Eyring's, with no tunnelling or recrossing. The continuum is that of pure water at 25 °C at every temperature, which is a rough stand-in for a hot or concentrated bath, and its own entropy is counted in the energy. Bringing molecules together costs a gas's entropy here, so a barrier from the separate reactants probably grows too fast with temperature, by roughly 15 kJ/mol in 100 K, and these rates give no reliable activation energy."}, "known_errors": "These calculations missed their check against measurements, in every method. On 31 measured rates of molecules in water, ωB97M-V's barriers are 13 kJ/mol (17%) off on average, which is over a hundredfold in rate. It orders 49 of 53 clearly different pairs of molecules' rates rightly, but its differences are about as far off as the measured ones are large. Against 19 etch rates of Si, Ge and their compounds, each taken as one site's barrier, it's 27 kJ/mol (30%) off, and orders only 16 of 21 clear pairs rightly, so it doesn't predict selectivities. Its 22 activation energies are 30 kJ/mol (51%) too low on average. No molecule tested an oxidation, fluoride's attack on Si, or any bond of Si or Ge but Si–O, and nothing tested HfO₂, ZrO₂, a low-k film or any III–V compound but AlN. For Si–N bonds, ωB97M-V's barriers are 38 kJ/mol (40%) too low on average against six etch rates of silicon nitride, and they wrongly make it faster than silica in dilute HF. In our own tests, three new searches in place of the one, with an earlier and less thorough way of following them up, moved 102 barriers by 4 kJ/mol (6%) on average, 13 of them by over 10, and by at most 26. Converging and vibrating the structures again in a triple-zeta basis on every atom moved 21 smaller cases' barriers by 1.2 kJ/mol (1.4%) on average, and by at most 4. The forces leave out the grid's response. Adding it, on a finer grid, moved 34 structures' free energies by 0.3 kJ/mol on average (0.4% of a typical barrier), and by at most 3.", "separate_reactants": {"about": "The zero of every level is the cluster alone at 1 mol/L, and the etchant together with its waters at 1 mol/L, each in the continuum.", "cluster": {"centre": "Si2", "centre's_charge": 1.91, "centre's_neighbours": [{"atoms": "Si2–N5", "group": "NH(Si), which leaves", "length_ang": 1.702, "bond_order": 0.78, "charge": -1.22, "hydrogen_bonds_accepted": 0}, {"atoms": "Si2–O1", "group": "OH", "length_ang": 1.643, "bond_order": 0.74, "charge": -0.91, "hydrogen_bonds_accepted": 0, "angle_from_the_leaving_atom": 114}, {"atoms": "Si2–O3", "group": "OH", "length_ang": 1.643, "bond_order": 0.74, "charge": -0.91, "hydrogen_bonds_accepted": 0, "angle_from_the_leaving_atom": 103}, {"atoms": "Si2–O4", "group": "OH", "length_ang": 1.643, "bond_order": 0.74, "charge": -0.91, "hydrogen_bonds_accepted": 0, "angle_from_the_leaving_atom": 115}], "highest_filled_eV": -9.897, "lowest_empty_eV": 0.642}, "etchant_with_its_waters": {"molecules": "C₂H₄O₂ + 3 H₂O", "highest_filled_eV": -10.681}}, "mechanism": "associative: the centre takes a new group, and the bond breaks afterwards", "lowest_path_found": [{"point": "the reactants' complex", "molecules": "Si₂H₇NO₃ + C₂H₄O₂ + 3 H₂O", "free_energy_at_25_C_kJ_per_mol": {"ωB97M-V": 17.1, "PBE0-D3(BJ)": 13.3, "r²SCAN-D4": 12.2, "LC-ωPBE-D3(BJ)": 19.4, "ωB97M-V in C-PCM": 16.6}, "energy_without_thermal_terms_by_ωB97M-V_kJ_per_mol": -44.1, "centre": "Si2", "centre's_charge": 1.88, "centre's_neighbours": [{"atoms": "Si2–N5", "group": "NH(Si), which leaves", "length_ang": 1.703, "bond_order": 0.8, "charge": -1.2, "hydrogen_bonds_accepted": 0}, {"atoms": "Si2–O1", "group": "OH", "length_ang": 1.654, "bond_order": 0.7, "charge": -0.9, "hydrogen_bonds_accepted": 1, "angle_from_the_leaving_atom": 113}, {"atoms": "Si2–O3", "group": "OH", "length_ang": 1.643, "bond_order": 0.74, "charge": -0.93, "hydrogen_bonds_accepted": 0, "angle_from_the_leaving_atom": 111}, {"atoms": "Si2–O4", "group": "OH", "length_ang": 1.639, "bond_order": 0.76, "charge": -0.93, "hydrogen_bonds_accepted": 0, "angle_from_the_leaving_atom": 106}]}, {"point": "saddle 1", "what": "Between the two ends of its descents, Si2–O10 forms.", "unstable_mode_per_cm": "43i", "that_mode_mostly_changes": ["Si2–O10"], "free_energy_at_25_C_kJ_per_mol": {"ωB97M-V": 52.6, "PBE0-D3(BJ)": 46.3, "r²SCAN-D4": 42.2, "LC-ωPBE-D3(BJ)": 51.5, "ωB97M-V in C-PCM": 55.4}, "energy_without_thermal_terms_by_ωB97M-V_kJ_per_mol": -9.2, "centre": "Si2", "centre's_charge": 1.89, "centre's_neighbours": [{"atoms": "Si2–N5", "group": "NH₂(Si), which leaves", "length_ang": 1.824, "bond_order": 0.57, "charge": -0.96, "hydrogen_bonds_accepted": 0}, {"atoms": "Si2–O1", "group": "OH", "length_ang": 1.632, "bond_order": 0.77, "charge": -0.91, "hydrogen_bonds_accepted": 0, "angle_from_the_leaving_atom": 102}, {"atoms": "Si2–O3", "group": "OH", "length_ang": 1.618, "bond_order": 0.79, "charge": -0.92, "hydrogen_bonds_accepted": 1, "angle_from_the_leaving_atom": 101}, {"atoms": "Si2–O4", "group": "OH", "length_ang": 1.615, "bond_order": 0.82, "charge": -0.92, "hydrogen_bonds_accepted": 0, "angle_from_the_leaving_atom": 102}, {"atoms": "Si2–O10", "group": "O(C)", "length_ang": 2.9, "bond_order": 0.06, "charge": -0.69, "hydrogen_bonds_accepted": 2, "angle_from_the_leaving_atom": 170}], "other_imaginary_modes_counted_as_real_per_cm": ["15i"]}, {"point": "intermediate 1", "what": "an adduct", "molecules": "Si₂C₂H₁₁NO₅ + 3 H₂O", "free_energy_at_25_C_kJ_per_mol": {"ωB97M-V": 18.4, "PBE0-D3(BJ)": 20.5, "r²SCAN-D4": 14.8, "LC-ωPBE-D3(BJ)": 19.4, "ωB97M-V in C-PCM": 25.1}, "energy_without_thermal_terms_by_ωB97M-V_kJ_per_mol": -58.5, "centre": "Si2", "centre's_charge": 1.84, "centre's_neighbours": [{"atoms": "Si2–N5", "group": "NH₂(Si), which leaves", "length_ang": 1.976, "bond_order": 0.41, "charge": -0.94, "hydrogen_bonds_accepted": 0}, {"atoms": "Si2–O1", "group": "OH", "length_ang": 1.647, "bond_order": 0.75, "charge": -0.94, "hydrogen_bonds_accepted": 0, "angle_from_the_leaving_atom": 89}, {"atoms": "Si2–O3", "group": "OH", "length_ang": 1.664, "bond_order": 0.69, "charge": -0.9, "hydrogen_bonds_accepted": 1, "angle_from_the_leaving_atom": 87}, {"atoms": "Si2–O4", "group": "OH", "length_ang": 1.662, "bond_order": 0.72, "charge": -0.91, "hydrogen_bonds_accepted": 0, "angle_from_the_leaving_atom": 87}, {"atoms": "Si2–O10", "group": "O(C)", "length_ang": 1.843, "bond_order": 0.47, "charge": -0.64, "hydrogen_bonds_accepted": 0, "angle_from_the_leaving_atom": 176}], "imaginary_modes_counted_as_real_per_cm": ["66i"]}, {"point": "saddle 2", "what": "Between the two ends of its descents, Si2–N5 breaks.", "unstable_mode_per_cm": "143i", "that_mode_mostly_changes": ["Si2–N5"], "free_energy_at_25_C_kJ_per_mol": {"ωB97M-V": 33.5, "PBE0-D3(BJ)": 40.0, "r²SCAN-D4": 32.3, "LC-ωPBE-D3(BJ)": 40.0, "ωB97M-V in C-PCM": 38.2}, "energy_without_thermal_terms_by_ωB97M-V_kJ_per_mol": -32.5, "centre": "Si2", "centre's_charge": 1.88, "centre's_neighbours": [{"atoms": "Si2–N5", "group": "NH₂(Si), which leaves", "length_ang": 2.472, "bond_order": 0.19, "charge": -0.97, "hydrogen_bonds_accepted": 0}, {"atoms": "Si2–O1", "group": "OH", "length_ang": 1.63, "bond_order": 0.78, "charge": -0.93, "hydrogen_bonds_accepted": 0, "angle_from_the_leaving_atom": 86}, {"atoms": "Si2–O3", "group": "OH", "length_ang": 1.646, "bond_order": 0.74, "charge": -0.93, "hydrogen_bonds_accepted": 0, "angle_from_the_leaving_atom": 78}, {"atoms": "Si2–O4", "group": "OH", "length_ang": 1.629, "bond_order": 0.78, "charge": -0.93, "hydrogen_bonds_accepted": 0, "angle_from_the_leaving_atom": 85}, {"atoms": "Si2–O10", "group": "O(C)", "length_ang": 1.753, "bond_order": 0.54, "charge": -0.66, "hydrogen_bonds_accepted": 0, "angle_from_the_leaving_atom": 178}]}, {"point": "the products' complex", "molecules": "SiC₂H₆O₅ + SiH₅N + 3 H₂O", "free_energy_at_25_C_kJ_per_mol": {"ωB97M-V": 2.8, "PBE0-D3(BJ)": 0.7, "r²SCAN-D4": -4.9, "LC-ωPBE-D3(BJ)": 6.0, "ωB97M-V in C-PCM": 2.9}, "energy_without_thermal_terms_by_ωB97M-V_kJ_per_mol": -54.4, "centre": "Si2", "centre's_charge": 1.92, "centre's_neighbours": [{"atoms": "Si2–N5", "group": "NH₂(Si), which leaves", "length_ang": 3.706, "bond_order": 0, "charge": -1.0, "hydrogen_bonds_accepted": 1}, {"atoms": "Si2–O1", "group": "OH", "length_ang": 1.618, "bond_order": 0.79, "charge": -0.94, "hydrogen_bonds_accepted": 0}, {"atoms": "Si2–O3", "group": "OH", "length_ang": 1.62, "bond_order": 0.79, "charge": -0.94, "hydrogen_bonds_accepted": 0}, {"atoms": "Si2–O4", "group": "OH", "length_ang": 1.617, "bond_order": 0.8, "charge": -0.94, "hydrogen_bonds_accepted": 0}, {"atoms": "Si2–O10", "group": "O(C)", "length_ang": 1.693, "bond_order": 0.59, "charge": -0.68, "hydrogen_bonds_accepted": 0}]}], "barrier": {"at_25_C_kJ_per_mol": {"ωB97M-V": 52.6, "PBE0-D3(BJ)": 46.3, "r²SCAN-D4": 42.2, "LC-ωPBE-D3(BJ)": 51.5, "ωB97M-V in C-PCM": 55.4}, "range_over_the_methods_kJ_per_mol": 13.2, "that_range_as_percent_of_ωB97M-V's_barrier": 25, "by_ωB97M-V_it_runs": "from the separate reactants to saddle 1", "its_parts_by_ωB97M-V_kJ_per_mol": {"energy_in_a_vacuum": -6.0, "the_continuum": -3.1, "zero_point_energy": 8.1, "thermal_enthalpy": -2.0, "minus_T_times_entropy": 55.7}, "the_same_rise_by_the_structures'_B3LYP-D4_kJ_per_mol": 40.1}, "rates": [{"celsius": 25, "barrier_by_ωB97M-V_kJ_per_mol": 52.6, "log10_of_the_rate_per_second_with_1_mol_per_L_of_etchant": {"ωB97M-V": 3.6, "PBE0-D3(BJ)": 4.7, "r²SCAN-D4": 5.4, "LC-ωPBE-D3(BJ)": 3.8, "ωB97M-V in C-PCM": 3.1}, "log10_of_the_dilute_rate_constant_from_the_separate_reactants_by_ωB97M-V_L_per_mol_s": 3.6}, {"celsius": 80, "barrier_by_ωB97M-V_kJ_per_mol": 63.5, "log10_of_the_rate_per_second_with_1_mol_per_L_of_etchant": {"ωB97M-V": 3.5, "PBE0-D3(BJ)": 4.4, "r²SCAN-D4": 5.0, "LC-ωPBE-D3(BJ)": 3.6, "ωB97M-V in C-PCM": 3.1}}], "net_reaction": {"about": "That bond's reaction with the neutral reagent, between separate molecules in the continuum with no explicit water, each at 1 mol/L but for water, which is pure. Against eight measured equilibria, ωB97M-V's net reactions are 28 kJ/mol (109%) too favourable for the four in which HF replaces a borate's OH, and 6 (47%) off on average for the rest.", "smiles": "CC(=O)O + O[Si](O)(O)N[SiH3] >> CC(=O)O[Si](O)(O)O + N[SiH3]", "free_energy_at_25_C_kJ_per_mol": {"ωB97M-V": -14.1, "PBE0-D3(BJ)": -10.3, "r²SCAN-D4": -15.8, "LC-ωPBE-D3(BJ)": -9.5, "CCSD(T)": -13.8, "ωB97M-V in C-PCM": -18.3}, "energy_without_thermal_terms_by_ωB97M-V_kJ_per_mol": -12.3}, "starts_in_the_search": 9335, "series": ["Si–NHSiH₃, with NH₂ or OH on the centre, in which what changes is the number of OH groups on the centre", "Si–NHSiH₃, with OH or F on the centre, in which what changes is the number of F groups on the centre", "Si(OH)–NHSiH₃, with OH or NHSiH₃ on the centre, in which what changes is the number of NHSiH₃ groups on the centre", "Si(OH)₃ bound to N, in which what changes is the group that leaves", "Si(OH)₃ bound to SiH₃ through a bridge, in which what changes is the bridge", "Si(OH)₃–NHSiH₃ with each etchant"], "structures_ang": {"the separate cluster": ["O 0.000 -0.064 -2.437", "Si -0.489 0.270 -0.905", "O 0.130 1.678 -0.326", "O -2.114 0.338 -1.137", "N 0.019 -0.865 0.258", "Si 0.918 -0.615 1.723", "H 0.947 -0.204 -2.588", "H -0.049 2.507 -0.793", "H -2.675 0.465 -0.358", "H -0.240 -1.836 0.075", "H 2.266 -0.049 1.460", "H 1.068 -1.937 2.377", "H 0.219 0.311 2.650"], "the reactants' complex": ["O 0.678 0.327 -0.841", "Si 1.757 0.007 0.371", "O 1.306 1.036 1.571", "O 1.667 -1.566 0.819", "N 3.373 0.287 -0.084", "Si 4.079 1.664 -0.864", "O -1.709 1.329 -0.479", "C -2.168 1.287 0.753", "C -3.579 1.766 0.901", "O -1.491 0.867 1.699", "O -0.947 -1.935 1.591", "O 0.169 -1.630 -2.535", "O -1.707 -2.785 -0.934", "H 0.535 -0.379 -1.541", "H 0.335 1.070 1.724", "H 0.783 -1.846 1.157", "H 4.019 -0.472 0.145", "H 3.004 2.668 -1.050", "H 4.655 1.316 -2.189", "H 5.168 2.256 -0.045", "H -0.771 0.952 -0.560", "H -3.718 2.713 0.360", "H -3.837 1.882 1.960", "H -4.249 1.021 0.440", "H -1.503 -2.484 -0.018", "H -1.208 -2.451 2.370", "H -0.557 -2.069 -2.020", "H -0.242 -1.340 -3.364", "H -1.233 -1.016 1.770", "H -2.609 -2.475 -1.107"], "saddle 1": ["O -0.404 1.529 -1.554", "Si -0.630 0.618 -0.219", "O -0.146 -0.922 -0.338", "O -0.342 1.358 1.187", "N -2.444 0.418 -0.192", "Si -3.225 -0.682 -1.437", "O 2.303 -1.236 -0.905", "C 2.854 -0.093 -0.881", "C 4.360 -0.003 -0.999", "O 2.193 0.985 -0.771", "O 2.057 2.489 1.438", "O -1.049 -2.637 1.658", "O -2.999 -0.807 2.230", "H 0.547 1.623 -1.757", "H 0.846 -1.094 -0.590", "H 0.524 1.831 1.344", "H -2.884 1.349 -0.231", "H -2.989 -2.056 -0.964", "H -2.579 -0.404 -2.732", "H -4.657 -0.326 -1.437", "H -3.869 -1.233 2.251", "H 4.611 0.477 -1.959", "H 4.834 -0.991 -0.953", "H 4.756 0.642 -0.200", "H 2.322 2.048 0.592", "H 2.076 3.440 1.250", "H -0.648 -2.093 0.941", "H -0.357 -2.716 2.331", "H -2.346 -1.547 2.134", "H -2.714 0.034 0.762"], "intermediate 1": ["O 0.787 -0.835 -1.476", "Si 1.117 -0.361 0.066", "O -0.097 -0.440 1.202", "O 2.682 -0.022 0.512", "N 1.525 -2.243 0.510", "Si 1.513 -2.712 2.256", "O -1.033 1.993 0.749", "C -0.086 2.270 -0.012", "C 0.041 3.618 -0.661", "O 0.846 1.420 -0.323", "O -0.962 0.658 -2.932", "O -2.216 -1.968 0.242", "O -2.875 0.470 -0.953", "H 0.249 -0.219 -2.034", "H -0.605 0.406 1.264", "H 2.926 0.913 0.455", "H 0.849 -2.823 -0.002", "H 0.121 -3.033 2.619", "H 2.059 -1.596 3.048", "H 2.373 -3.909 2.392", "H -2.449 1.062 -0.306", "H -0.150 3.502 -1.741", "H 1.068 3.996 -0.548", "H -0.679 4.329 -0.239", "H 2.432 -2.470 0.085", "H -0.725 1.596 -2.994", "H -1.464 -1.531 0.703", "H -2.807 -2.268 0.949", "H -1.694 0.624 -2.265", "H -2.742 -0.428 -0.567"], "saddle 2": ["O -0.626 -0.286 1.178", "Si -0.601 -0.732 -0.389", "O 0.223 -2.090 -0.820", "O -0.854 0.407 -1.525", "N 1.733 0.081 -0.410", "Si 2.836 -0.971 0.470", "O -2.014 -3.566 -0.741", "C -2.724 -2.574 -0.548", "C -4.220 -2.646 -0.451", "O -2.238 -1.360 -0.410", "O 0.498 2.730 -1.769", "O 1.535 3.484 0.709", "O 1.182 1.303 2.395", "H 0.072 0.292 1.578", "H -0.378 -2.869 -0.862", "H -0.303 1.230 -1.578", "H 1.926 0.089 -1.414", "H 3.323 -2.008 -0.467", "H 2.150 -1.609 1.615", "H 3.999 -0.206 0.991", "H 1.151 4.312 1.041", "H -4.573 -3.675 -0.586", "H -4.665 -1.989 -1.215", "H -4.536 -2.264 0.532", "H 0.838 3.065 -0.907", "H -0.113 3.413 -2.084", "H 1.755 1.054 -0.101", "H 2.483 3.674 0.614", "H 1.295 2.141 1.890", "H 0.846 1.570 3.264"], "the products' complex": ["O 0.523 -0.542 1.019", "Si -0.407 -0.917 -0.252", "O -0.116 -2.419 -0.785", "O -0.330 0.134 -1.479", "N 2.476 -2.836 -1.573", "Si 3.560 -1.703 -0.795", "O -2.459 0.921 1.139", "C -2.806 -0.223 0.879", "C -4.157 -0.784 1.203", "O -2.005 -1.096 0.275", "O -0.097 2.780 -1.405", "O -0.633 3.004 1.261", "O 1.805 1.760 1.287", "H 1.022 0.322 1.081", "H 0.829 -2.609 -1.078", "H -0.255 1.126 -1.391", "H 2.665 -3.821 -1.367", "H 4.967 -1.798 -1.268", "H 3.526 -1.980 0.659", "H 3.058 -0.338 -1.077", "H -1.281 2.268 1.301", "H -4.632 -1.142 0.276", "H -4.786 -0.028 1.685", "H -4.036 -1.656 1.864", "H -0.773 3.190 -1.967", "H -0.332 3.040 -0.483", "H 2.417 -2.744 -2.591", "H -1.008 3.732 1.778", "H 2.255 2.017 0.468", "H 1.010 2.342 1.336"]}, "run_times": ["search by a learned potential (OrbMol-v2) plus a model of solvation (30 atoms): 799 s on 32 vCPUs (Intel Xeon).", "convergence of saddles, with the descents to their ends, by B3LYP-D4 in C-PCM water, in PySCF, 2 runs (30 atoms): 793 to 864 s each on 8 vCPUs (Intel Xeon).", "relaxation of the lowest candidates by B3LYP-D4 in C-PCM water, in PySCF, 3 runs (30 atoms): 475 to 801 s each on 8 vCPUs (AMD EPYC, Intel Xeon).", "vibrations by B3LYP-D4 in C-PCM water, in PySCF, 5 runs (30 atoms): 473 to 852 s each on 32 vCPUs (AMD EPYC, Intel Xeon).", "search by a learned potential (OrbMol-v2) plus a model of solvation, 3 runs (13 to 17 atoms): 91 to 685 s each on 16 vCPUs (AMD EPYC).", "relaxation of the lowest candidates by B3LYP-D4 in C-PCM water, in PySCF, 5 runs (7 to 17 atoms): 19 to 272 s each on 4 vCPUs (AMD EPYC).", "vibrations by B3LYP-D4 in C-PCM water, in PySCF, 3 runs (7 to 13 atoms): 32 to 272 s each on 4 vCPUs (AMD EPYC).", "vibrations by B3LYP-D4 in C-PCM water, in PySCF, 2 runs (14 to 17 atoms): 131 to 160 s each on 16 vCPUs (AMD EPYC).", "search by a learned potential (OrbMol-v2) plus a model of solvation, 2 runs (7 to 8 atoms): 22 s each on 4 vCPUs (AMD EPYC).", "def2-TZVPD single points in PySCF, in four functionals in SMD water, and in ωB97M-V also in C-PCM and a vacuum, 5 runs (30 atoms): 543 to 932 s each on 8 vCPUs (AMD EPYC).", "def2-TZVPD single points in PySCF, in four functionals in SMD water, and in ωB97M-V also in C-PCM and a vacuum, 5 runs (7 to 17 atoms): 44 to 193 s each on 4 vCPUs (AMD EPYC, Intel Xeon)."]}